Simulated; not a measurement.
{"material": "I4/mmm SrGa₄(112) on P4/mmm FePd(001)", "family": "joints between two conductors", "design": {"substrate": "FePd", "film": "SrGa4", "fit": 1}, "method": "One abrupt interface between two stoichiometric slabs in vacuum, at 0 K, with the film strained to the substrate. Indices are on the axes of each space group's standard setting. Each crystal was relaxed beforehand in r²SCAN+rVV10 in VASP. The learned potential PET-MAD ranked its faces and endings, and with D3 chose the arrangement, and but for magnetic metals and some other magnets set the film's thinning and inner displacements and each slab's far face, which DFT holds as they are. r²SCAN+rVV10 in our DFT code (PAW, 480 eV, dipole correction) relaxed up to 6 Å on each side of the interface, and the same atoms of each slab alone, for up to three pairs of endings. The values are those of the pair with the highest work of separation less the cost of its two cuts, which is the potential's less what the bare slabs gain in DFT.", "check_against_measurements": {"summary": "The works were compared with published values for 30 pairs. The 6 pairs of solid elements, whose values rest on estimated surface energies, were 0.27 J/m² off (root mean square), but the 24 of a metal on a carbide, nitride or boride, mostly measured as liquid drops and then raised by 28% (the median by which the solid metals' calculated surface energies exceed their liquids' measured surface tensions), were 1.3 J/m² too high on average, and their differences hardly beat predicting none (1.15 against 1.26 J/m²). The work functions of 41 faces, nearly all of elements, were 0.31 eV off, and 0.11 eV too low on average. Works between other compounds, and the distance, are unchecked. About a fifth of the library was added after this comparison: most of its magnets, ordered alloys and semimetals, every crystal of over 24 atoms, and those with Pr, Nd or a noble gas.", "properties": {"work of separation": {"bar": "missed, with an error in a change of 1.18 J/m², against a bar of 0.45 and 1.44 for predicting no change", "least_change_taken_as_resolved": "1.45 J/m²"}, "contact potential": {"bar": "missed, with an error in a change of 0.41 eV, against a bar of 0.30 and 0.82 for predicting no change", "least_change_taken_as_resolved": "0.45 eV"}}}, "warnings": ["r²SCAN often makes a magnetic metal's moments too large, as it may FePd's.", "Nothing tests how far the two crystals would react in time, or whether this interface could be grown. Other faces, endings or oxygen contents can give very different values."], "caution": "Some of these results are doubtful; see the notes after them.", "substrate": {"formula": "FePd", "space_group": "P4/mmm", "lattice_lengths_A": [2.7, 2.7, 3.721], "face": "(001)", "cells_in_the_ending": 1, "outer_planes_before_relaxing": "Fe, Pd at 1.9 Å", "on_the_relaxed_bare_face": "each element's outermost atom lies at a depth of 0.0 Å for Fe and 1.8 Å for Pd", "bare_work_function_eV": 4.46}, "film": {"formula": "SrGa4", "space_group": "I4/mmm", "lattice_lengths_A": [4.405, 4.405, 10.643], "face": "(112)", "cells_in_the_ending": 1, "outer_planes_before_relaxing": "Ga, SrGa₂ at 0.6 Å, Ga at 1.3 Å, Ga at 2.7 Å", "on_the_relaxed_bare_face": "each element's outermost atom lies at a depth of 0.0 Å for Ga and 0.4 Å for Sr", "note": "The lattice lengths are the unstrained crystal's, and the bare levels the strained film's.", "bare_work_function_eV": 3.86}, "fit": "1 cell of SrGa₄(112) on 5 of FePd(001), with [1-10] along [120], in 36.4 Å² and 65 atoms; the film is strained by −2.1% and −3.1% in the plane and +2.2% along its normal", "values": {"work_of_separation_J_per_m2": 2.71, "shortest_distance_across_A": 2.5, "contact_potential_eV": -0.59}, "standard_errors": {"work_of_separation_J_per_m2": 0.04, "contact_potential_eV": 0.12, "shortest_distance_across_A": 0.01}, "definitions": {"work_of_separation_J_per_m2": "The energy to part the interface into two relaxed slabs, with the film still strained.", "shortest_distance_across_A": "The shortest distance between an atom of the substrate and one of the film.", "contact_potential_eV": "The film's work function less the substrate's, on the bare faces that join.", "standard_errors": "Rough allowances for tied endings, a field in a slab, charge in r²SCAN's bands or a semimetal's gap on the k-mesh. They aren't statistical, and leave out the method's own error."}, "search": ["the learned potential PET-MAD, with D3's dispersion, relaxed 32 placings of 2 pairs of endings, and has a work of separation of 3.89 J/m² for this one", "FePd ends, before relaxing and in one cell of its face, in Fe, Pd at 1.9 Å", "SrGa₄ ends, before relaxing and in one cell of its face, in Ga, SrGa₂ at 0.6 Å, Ga at 1.3 Å, Ga at 2.7 Å", "the potential has no spin, and was given Cr in place of Fe", "in the search, magnetic FePd kept its bulk's structure throughout"], "other_endings": ["in the same DFT with FePd ending in Pd, Fe at 1.9 Å, which ranks 0.08 J/m² behind: contact potential −0.82 eV and work of separation 2.62 J/m², with a bare work function of 4.69 eV for FePd and Ga–Pd nearest across (its joined cell's furthest atom, of Ga, moved 0.46 Å)", "another pair of endings ties with the first, in this ranking or in the potential's alone, so its values could have come first"], "bonding": "shortest distance across 2.50 Å (Ga–Fe, the film's atom first); contacts within 1.17 times their covalent radii and 0.7 Å of both atoms' shortest: Ga–Fe 43.9 per nm² at 2.50–2.79 Å", "magnetism": ["bulk FePd is ferromagnetic, with 3.2 µB on Fe and 3.5 µB for each formula unit, which came lowest from 6 collinear starts in VASP's r²SCAN before it was relaxed, by 87 meV for each magnetic atom; longer and non-collinear orders weren't tried, and the real crystal's may differ", "in our DFT code's spheres, which differ from VASP's, its magnetic atoms nearest the interface have 3.0 µB on Fe, against 3.3 µB on Fe at the bare face; inside the slab they have 3.2 to 3.3 µB on Fe", "with spins started as in the bulk, the joined cell has 68.6 µB, and its parts 70.0"], "moments_of_the_structures_atoms_bohr_magnetons": [0.3, 3.32, 0.39, 3.25, 0.38, 3.26, 0.36, 3.03, 0.3, 3.32, 0.38, 3.25, 0.37, 3.25, 0.38, 3.03, 0.29, 3.32, 0.39, 3.25, 0.39, 3.26, 0.36, 3.02, 0.3, 3.32, 0.39, 3.25, 0.38, 3.25, 0.37, 3.02, 0.3, 3.32, 0.38, 3.26, 0.38, 3.26, 0.37, 3.0, -0.0, 0.0, -0.0, -0.0, 0.0, -0.0, 0.0, -0.0, -0.0, 0.0, -0.0, -0.0, 0.0, -0.0, 0.0, -0.0, -0.0, 0.01, -0.0, -0.01, -0.03, -0.04, -0.03, -0.03, -0.04], "structure": {"cell_A": [[2.7, 5.4, 0.0], [-5.4, 2.7, 0.0], [0.0, 0.0, 40.32]], "symbols": "Pd Fe Pd Fe Pd Fe Pd Fe Pd Fe Pd Fe Pd Fe Pd Fe Pd Fe Pd Fe Pd Fe Pd Fe Pd Fe Pd Fe Pd Fe Pd Fe Pd Fe Pd Fe Pd Fe Pd Fe Ga Sr Ga Ga Ga Ga Sr Ga Ga Ga Ga Sr Ga Ga Ga Ga Sr Ga Ga Ga Ga Sr Ga Ga Ga", "substrate_atoms": 40, "positions_from_the_learned_potential_A": [[-1.35, 4.05, 6.77], [-2.7, 2.7, 8.63], [-1.35, 4.05, 10.49], [-2.7, 2.7, 12.35], [-1.35, 4.05, 14.21], [-2.7, 2.7, 16.07], [-1.35, 4.05, 17.93], [-2.7, 2.7, 19.8], [-1.35, 6.75, 6.77], [-2.7, 5.4, 8.63], [-1.35, 6.75, 10.49], [-2.7, 5.4, 12.35], [-1.35, 6.75, 14.21], [-2.7, 5.4, 16.07], [-1.35, 6.75, 17.93], [-2.7, 5.4, 19.8], [-4.05, 4.05, 6.77], [0.0, 0.0, 8.63], [-4.05, 4.05, 10.49], [0.0, 0.0, 12.35], [-4.05, 4.05, 14.21], [0.0, 0.0, 16.07], [-4.05, 4.05, 17.93], [0.0, 0.0, 19.8], [1.35, 4.05, 6.77], [-0.0, 2.7, 8.63], [1.35, 4.05, 10.49], [-0.0, 2.7, 12.35], [1.35, 4.05, 14.21], [-0.0, 2.7, 16.07], [1.35, 4.05, 17.93], [-0.0, 2.7, 19.8], [-1.35, 1.35, 6.77], [-0.0, 5.4, 8.63], [-1.35, 1.35, 10.49], [-0.0, 5.4, 12.35], [-1.35, 1.35, 14.21], [-0.0, 5.4, 16.07], [-1.35, 1.35, 17.93], [-0.0, 5.4, 19.8], [-1.82, 3.52, 33.55], [-1.58, 6.78, 33.19], [0.53, 4.27, 33.16], [-1.01, 1.19, 33.15], [-3.98, 4.61, 32.78], [0.62, 5.66, 30.89], [-1.71, 3.46, 30.29], [0.36, 0.87, 30.46], [1.61, 3.36, 30.45], [-1.38, 6.68, 29.81], [0.62, 2.28, 28.24], [1.02, 5.47, 27.64], [-2.34, 5.52, 27.64], [-3.73, 2.73, 27.63], [-1.29, 3.26, 27.03], [-2.14, 7.0, 25.51], [0.9, 2.13, 24.73], [-2.37, 2.23, 25.0], [-1.22, 4.62, 24.74], [1.24, 5.28, 24.08], [-1.39, 3.96, 21.54], [-1.36, 6.79, 22.61], [1.25, 4.07, 21.56], [-1.23, 1.3, 21.58], [-4.02, 4.14, 21.52]], "relaxed_positions_A": [[-1.35, 4.05, 6.77], [-2.7, 2.7, 8.63], [-1.35, 4.05, 10.49], [-2.7, 2.7, 12.35], [-1.35, 4.05, 14.21], [-2.7, 2.71, 16.07], [-1.36, 4.05, 17.94], [-2.73, 2.59, 19.81], [-1.35, 6.75, 6.77], [-2.7, 5.4, 8.63], [-1.35, 6.75, 10.49], [-2.7, 5.4, 12.35], [-1.35, 6.75, 14.21], [-2.71, 5.4, 16.07], [-1.35, 6.75, 17.92], [-2.64, 5.5, 19.79], [-4.05, 4.05, 6.77], [0.0, 0.0, 8.63], [-4.05, 4.05, 10.49], [0.0, 0.0, 12.35], [-4.05, 4.05, 14.21], [0.01, 0.01, 16.08], [-4.04, 4.05, 17.97], [0.03, -0.04, 19.79], [1.35, 4.05, 6.77], [0.0, 2.7, 8.63], [1.35, 4.05, 10.49], [0.0, 2.7, 12.35], [1.35, 4.05, 14.21], [0.0, 2.69, 16.08], [1.35, 4.06, 17.93], [-0.02, 2.72, 19.7], [-1.35, 1.35, 6.77], [0.0, 5.4, 8.63], [-1.35, 1.35, 10.49], [0.0, 5.4, 12.35], [-1.35, 1.35, 14.21], [-0.0, 5.39, 16.07], [-1.36, 1.34, 17.93], [-0.05, 5.41, 19.85], [-1.76, 3.52, 33.63], [-1.52, 6.78, 33.27], [0.59, 4.27, 33.24], [-0.95, 1.19, 33.23], [-3.93, 4.61, 32.86], [0.68, 5.66, 30.97], [-1.65, 3.46, 30.37], [0.42, 0.87, 30.54], [1.67, 3.36, 30.53], [-1.32, 6.68, 29.89], [0.68, 2.28, 28.32], [1.08, 5.47, 27.72], [-2.28, 5.52, 27.72], [-3.67, 2.73, 27.71], [-1.23, 3.26, 27.11], [-2.13, 7.02, 25.56], [0.94, 2.14, 24.79], [-2.35, 2.23, 25.07], [-1.17, 4.65, 24.89], [1.27, 5.32, 24.19], [-1.46, 3.88, 21.56], [-1.35, 6.79, 22.61], [1.14, 4.09, 21.67], [-1.12, 1.27, 21.66], [-3.99, 4.21, 21.47]], "largest_force_eV_per_A": 0.073}, "notes_on_the_results": {"warnings": ["The joined cell has rearranged, moving an atom of Ga in SrGa₄ by 1.4 Å, and another search could end elsewhere."]}, "run_times": ["structure search with the learned potential PET-MAD and D3 (65 atoms): 97 s on 16 vCPUs (Intel Xeon).", "r²SCAN+rVV10 relaxation of a slab in our DFT code, 5 runs (25 to 65 atoms): 58 to 1,119 s each on 16 vCPUs (AMD EPYC, Intel Xeon).", "r²SCAN+rVV10 single point of a slab in our DFT code, 2 runs (65 atoms): 197 to 230 s each on 60 vCPUs (Intel Xeon).", "r²SCAN+rVV10 single point of a slab in our DFT code, 3 runs (25 to 40 atoms): 36 to 185 s each on 16 vCPUs (AMD EPYC, Intel Xeon)."]}